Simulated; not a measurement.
{"formula": "Na2Ni(SO4)2·4H2O", "space_group": "P2_1/c", "property": "a calculation that gave no result", "of": {"calculation": "Bader's analysis"}, "method": {"name": "Bader's analysis, for the crystal as relaxed in r²SCAN+U (U = 2.4 eV on Ni)", "program": "dft"}, "notes": ["The remaining notes are on the crystal's structure and ground state.", "In our tests on oxides of divalent Mn or Ni, the gap in r²SCAN with a U was mostly too narrow, by up to 1.8 eV.", "r²SCAN+U can choose the wrong magnetic order, or give one to a crystal that really has none."], "caution": "The crystal's structure or ground state is in some doubt; see the notes after the results.", "structure": {"cell": {"a": 5.468, "b": 8.162, "c": 11.006, "beta": 99.78}, "sites": [["Na", "4e", 0.1215, 0.0726, 0.3637], ["Ni", "2a", 0, 0, 0], ["H", "4e", 0.2361, 0.7249, 0.0122], ["H", "4e", 0.2208, 0.6364, 0.3432], ["H", "4e", 0.2308, 0.0551, 0.8202], ["H", "4e", 0.3233, 0.6925, 0.637], ["S", "4e", 0.3771, 0.2146, 0.6365], ["O", "4e", 0.1211, 0.5354, 0.336], ["O", "4e", 0.1736, 0.7126, 0.5764], ["O", "4e", 0.2113, 0.0846, 0.5796], ["O", "4e", 0.3207, 0.1272, 0.0718], ["O", "4e", 0.3571, 0.2314, 0.7696], ["O", "4e", 0.3589, 0.6737, 0.87]], "relaxed_in": "r²SCAN+U (U = 2.4 eV on Ni)", "starting_structure": "a measured one from the Crystallography Open Database"}, "ground_state": {"method": "r²SCAN+U", "program": "dft", "energy_above_hull_meV_per_atom": 0, "magnetic_order": "ferromagnetic", "kind_of_order_is_decided_in_this_method": false}, "notes_on_the_results": {"notes": ["The DFT code has no result, since this run didn't finish.", "The remaining notes are on the crystal's structure and ground state.", "The magnetic order is undecided, since the lowest states are too close to rank with confidence."]}, "run_times": {"this_calculation": ["r²SCAN+U single point with Bader charges, stopped by an error, 3 runs (50 atoms, 90 k-points, spin-polarised): 5.2 to 7.1 min each on 16 vCPUs (AMD EPYC), summing to 18 min."]}}